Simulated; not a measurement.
{"material": "amorphous Ti₀.₇Sr₀.₃O₁.₂₄N₀.₃₁ on 4H-SiC", "family": "amorphous insulators on GaN and silicon carbide", "design": {"channel": "4H-SiC", "host": "Ti", "guest": "Sr", "share": 0.3, "nitrogen": 0.2}, "what": "one periodic stack of amorphous Ti₀.₇Sr₀.₃O₁.₂₄N₀.₃₁ and 4H-SiC(0001), with two interfaces", "formula": "Sr12Ti28C120H24N14O59Si120", "method": "Quenched from the melt with the learned potential PET-MAD, and partly relaxed in r²SCAN with the channel's inner planes held. The barriers use this stack's line-up, HSE06 edges for the channel, and dielectric-dependent PBE0 edges for the vibrating glass. The channel is two mirrored halves, whose backs are capped with hydrogen and face each other across a gap.", "check_against_measurements": {"summary": "Barriers for holes were compared with 18 photoemission values from three groups, mostly of simple oxides on GaN. A change of insulator within one group's values was 0.63 eV off, against 1.03 eV for predicting no change, but among the metal oxides alone it was hardly better than predicting no change. Barriers for electrons failed the same check (1.6 eV off, no better than no change), and oxynitrides, the interface's own dipole and the other properties are unchecked.", "properties": {"barrier for holes": {"bar": "missed, with an error in a change of 0.63 eV, where 0.5 was allowed and predicting no change gives 1.03", "least_change_taken_as_resolved": "0.65 eV"}}, "failed": {"barrier for electrons": "an error in a change of 1.63 eV, against a bar of 0.50 and 1.60 for predicting no change"}}, "known_limit": "Against 12 measured cases on GaN and SiC, ten of this method's conduction edges were within about 0.8 eV, as often high as low. MgO's was about 3 eV too low, and that of an oxide of Al and Ti 1.5 eV too high. So a change in the barrier for electrons between insulators was no better than predicting none.", "caveats": ["By our own rule, a cell is partly crystallised if its cations' strongest Bragg peak is over half a perfect crystal's. Glassy ones have 0.15 to 0.4 of it, and some lie between.", "The hybrid's gaps of these glasses can miss those of real films by about 2 eV either way. Silica's is 9.9 eV against a measured 8.9 (Afanas'ev and Stesmans, 2000), and MgO's barriers on GaN are 2.3 eV for holes and 0.1 for electrons, against a measured 1.2 and 2.8 (Supardan and colleagues, 2019)."], "quench_ps": 13.8, "partly_crystallised": false, "strongest_bragg_peak_of_the_cations": 0.214, "barriers_ev": {"electrons": 0.098, "holes": 1.03}, "r2scan_gap_at_one_k_point_ev": 1.746, "largest_force_left_ev_angstrom": 0.358, "structure_from_learned_potential": {"lattice_angstrom": [[9.228, 5.328, 0.0], [-9.228, 5.328, 0.0], [0.0, 0.0, 45.765]], "sites_fractional": [["Si", 0.9994, 0.5002, 0.5989], ["Si", 0.1687, 0.8369, 0.6004], ["Si", 0.9994, 0.0025, 0.5992], ["Si", 0.167, 0.3333, 0.5983], ["Si", 0.3327, 0.6663, 0.5991], ["Si", 0.3303, 0.1666, 0.599], ["Si", 0.4985, 0.5017, 0.6008], ["Si", 0.6657, 0.834, 0.5984], ["Si", 0.4984, 0.9999, 0.5973], ["Si", 0.6645, 0.334, 0.5974], ["Si", 0.8305, 0.6681, 0.6003], ["Si", 0.8313, 0.1658, 0.5977], ["C", 0.1667, 0.6684, 0.586], ["C", 0.3327, 0.0014, 0.5848], ["C", 0.1653, 0.1673, 0.5846], ["C", 0.3331, 0.5004, 0.5855], ["C", 0.4985, 0.8326, 0.585], ["C", 0.4973, 0.3355, 0.5858], ["C", 0.6644, 0.6661, 0.5857], ["C", 0.8319, 0.9991, 0.5846], ["C", 0.6652, 0.1667, 0.5841], ["C", 0.8333, 0.5028, 0.5856], ["C", 0.9995, 0.8338, 0.5866], ["C", 1.0, 0.3336, 0.5851], ["Si", 0.1667, 0.6672, 0.5443], ["Si", 0.3329, 0.0002, 0.5438], ["Si", 0.1663, 0.1667, 0.5437], ["Si", 0.3336, 0.5, 0.544], ["Si", 0.4996, 0.833, 0.5437], ["Si", 0.4991, 0.334, 0.5442], ["Si", 0.6662, 0.6662, 0.5442], ["Si", 0.8331, 0.9996, 0.5436], ["Si", 0.6663, 0.1665, 0.5433], ["Si", 0.8336, 0.501, 0.5441], ["Si", 0.9999, 0.8333, 0.5446], ["Si", 0.0002, 0.3334, 0.5438], ["C", 0.1667, 0.5, 0.5302], ["C", 0.3333, 0.8333, 0.5302], ["C", 0.1667, 1.0, 0.5302], ["C", 0.3333, 0.3333, 0.5302], ["C", 0.5, 0.6667, 0.5302], ["C", 0.5, 0.1667, 0.5302], ["C", 0.6667, 0.5, 0.5302], ["C", 0.8333, 0.8333, 0.5302], ["C", 0.6667, 1.0, 0.5302], ["C", 0.8333, 0.3333, 0.5302], ["C", 0.0, 0.6667, 0.5302], ["C", 0.0, 0.1667, 0.5302], ["Si", 0.1667, 0.5, 0.4888], ["Si", 0.3333, 0.8333, 0.4888], ["Si", 0.1667, 1.0, 0.4888], ["Si", 0.3333, 0.3333, 0.4888], ["Si", 0.5, 0.6667, 0.4888], ["Si", 0.5, 0.1667, 0.4888], ["Si", 0.6667, 0.5, 0.4888], ["Si", 0.8333, 0.8333, 0.4888], ["Si", 0.6667, 1.0, 0.4888], ["Si", 0.8333, 0.3333, 0.4888], ["Si", 0.0, 0.6667, 0.4888], ["Si", 0.0, 0.1667, 0.4888], ["C", 0.1667, 0.6667, 0.475], ["C", 0.3333, 0.0, 0.475], ["C", 0.1667, 0.1667, 0.475], ["C", 0.3333, 0.5, 0.475], ["C", 0.5, 0.8333, 0.475], ["C", 0.5, 0.3333, 0.475], ["C", 0.6667, 0.6667, 0.475], ["C", 0.8333, 0.0, 0.475], ["C", 0.6667, 0.1667, 0.475], ["C", 0.8333, 0.5, 0.475], ["C", 0.0, 0.8333, 0.475], ["C", 0.0, 0.3333, 0.475], ["Si", 0.1667, 0.6667, 0.4337], ["Si", 0.3333, 0.0, 0.4337], ["Si", 0.1667, 0.1667, 0.4337], ["Si", 0.3333, 0.5, 0.4337], ["Si", 0.5, 0.8333, 0.4337], ["Si", 0.5, 0.3333, 0.4337], ["Si", 0.6667, 0.6667, 0.4337], ["Si", 0.8333, 0.0, 0.4337], ["Si", 0.6667, 0.1667, 0.4337], ["Si", 0.8333, 0.5, 0.4337], ["Si", 0.0, 0.8333, 0.4337], ["Si", 0.0, 0.3333, 0.4337], ["C", 1.0, 0.5, 0.4201], ["C", 0.1667, 0.8333, 0.4201], ["C", 0.0, 0.0, 0.4201], ["C", 0.1667, 0.3333, 0.4201], ["C", 0.3333, 0.6667, 0.4201], ["C", 0.3333, 0.1667, 0.4201], ["C", 0.5, 0.5, 0.4201], ["C", 0.6667, 0.8333, 0.4201], ["C", 0.5, 1.0, 0.4201], ["C", 0.6667, 0.3333, 0.4201], ["C", 0.8333, 0.6667, 0.4201], ["C", 0.8333, 0.1667, 0.4201], ["Si", 1.0, 0.5, 0.3787], ["Si", 0.1667, 0.8333, 0.3787], ["Si", 0.0, 0.0, 0.3787], ["Si", 0.1667, 0.3333, 0.3787], ["Si", 0.3333, 0.6667, 0.3787], ["Si", 0.3333, 0.1667, 0.3787], ["Si", 0.5, 0.5, 0.3787], ["Si", 0.6667, 0.8333, 0.3787], ["Si", 0.5, 1.0, 0.3787], ["Si", 0.6667, 0.3333, 0.3787], ["Si", 0.8333, 0.6667, 0.3787], ["Si", 0.8333, 0.1667, 0.3787], ["C", 0.1667, 0.6667, 0.365], ["C", 0.3333, 0.0, 0.365], ["C", 0.1667, 0.1667, 0.365], ["C", 0.3333, 0.5, 0.365], ["C", 0.5, 0.8333, 0.365], ["C", 0.5, 0.3333, 0.365], ["C", 0.6667, 0.6667, 0.365], ["C", 0.8333, 0.0, 0.365], ["C", 0.6667, 0.1667, 0.365], ["C", 0.8333, 0.5, 0.365], ["C", 0.0, 0.8333, 0.365], ["C", 0.0, 0.3333, 0.365], ["H", 0.1667, 0.6667, 0.3416], ["H", 0.3333, 0.0, 0.3416], ["H", 0.1667, 0.1667, 0.3416], ["H", 0.3333, 0.5, 0.3416], ["H", 0.5, 0.8333, 0.3416], ["H", 0.5, 0.3333, 0.3416], ["H", 0.6667, 0.6667, 0.3416], ["H", 0.8333, 0.0, 0.3416], ["H", 0.6667, 0.1667, 0.3416], ["H", 0.8333, 0.5, 0.3416], ["H", 0.0, 0.8333, 0.3416], ["H", 0.0, 0.3333, 0.3416], ["Si", 0.9999, 0.507, 0.0018], ["Si", 0.1665, 0.8368, 0.0006], ["Si", 0.0014, 0.0029, 0.9977], ["Si", 0.17, 0.3358, 0.9998], ["Si", 0.3307, 0.6676, 0.001], ["Si", 0.335, 0.1714, 0.9968], ["Si", 0.5006, 0.5051, 0.0007], ["Si", 0.67, 0.8371, 0.9997], ["Si", 0.5008, 0.0025, 0.0072], ["Si", 0.6675, 0.3389, 0.9994], ["Si", 0.836, 0.6699, 0.9997], ["Si", 0.8391, 0.1724, 0.9985], ["C", 0.168, 0.6715, 0.0145], ["C", 0.3342, 0.004, 0.013], ["C", 0.1693, 0.1689, 0.0128], ["C", 0.3336, 0.5032, 0.0144], ["C", 0.5008, 0.8349, 0.014], ["C", 0.5007, 0.3363, 0.0134], ["C", 0.6697, 0.6711, 0.0137], ["C", 0.8339, 0.0044, 0.0127], ["C", 0.6695, 0.1707, 0.0124], ["C", 0.8319, 0.5018, 0.0143], ["C", 0.0011, 0.8363, 0.0139], ["C", 0.0022, 0.3381, 0.0136], ["Si", 0.1664, 0.667, 0.0555], ["Si", 0.3327, 0.001, 0.0554], ["Si", 0.1674, 0.1672, 0.0542], ["Si", 0.3329, 0.4998, 0.0553], ["Si", 0.5003, 0.8331, 0.0559], ["Si", 0.4997, 0.3341, 0.0546], ["Si", 0.6678, 0.6675, 0.0549], ["Si", 0.8341, 0.001, 0.0544], ["Si", 0.6679, 0.168, 0.0553], ["Si", 0.8326, 0.5005, 0.0553], ["Si", 0.9998, 0.8338, 0.0548], ["Si", 0.0006, 0.3337, 0.0549], ["C", 0.1667, 0.5, 0.0687], ["C", 0.3333, 0.8333, 0.0687], ["C", 0.1667, 1.0, 0.0687], ["C", 0.3333, 0.3333, 0.0687], ["C", 0.5, 0.6667, 0.0687], ["C", 0.5, 0.1667, 0.0687], ["C", 0.6667, 0.5, 0.0687], ["C", 0.8333, 0.8333, 0.0687], ["C", 0.6667, 1.0, 0.0687], ["C", 0.8333, 0.3333, 0.0687], ["C", 0.0, 0.6667, 0.0687], ["C", 0.0, 0.1667, 0.0687], ["Si", 0.1667, 0.5, 0.11], ["Si", 0.3333, 0.8333, 0.11], ["Si", 0.1667, 1.0, 0.11], ["Si", 0.3333, 0.3333, 0.11], ["Si", 0.5, 0.6667, 0.11], ["Si", 0.5, 0.1667, 0.11], ["Si", 0.6667, 0.5, 0.11], ["Si", 0.8333, 0.8333, 0.11], ["Si", 0.6667, 1.0, 0.11], ["Si", 0.8333, 0.3333, 0.11], ["Si", 0.0, 0.6667, 0.11], ["Si", 0.0, 0.1667, 0.11], ["C", 0.1667, 0.6667, 0.1238], ["C", 0.3333, 0.0, 0.1238], ["C", 0.1667, 0.1667, 0.1238], ["C", 0.3333, 0.5, 0.1238], ["C", 0.5, 0.8333, 0.1238], ["C", 0.5, 0.3333, 0.1238], ["C", 0.6667, 0.6667, 0.1238], ["C", 0.8333, 0.0, 0.1238], ["C", 0.6667, 0.1667, 0.1238], ["C", 0.8333, 0.5, 0.1238], ["C", 0.0, 0.8333, 0.1238], ["C", 0.0, 0.3333, 0.1238], ["Si", 0.1667, 0.6667, 0.1651], ["Si", 0.3333, 0.0, 0.1651], ["Si", 0.1667, 0.1667, 0.1651], ["Si", 0.3333, 0.5, 0.1651], ["Si", 0.5, 0.8333, 0.1651], ["Si", 0.5, 0.3333, 0.1651], ["Si", 0.6667, 0.6667, 0.1651], ["Si", 0.8333, 0.0, 0.1651], ["Si", 0.6667, 0.1667, 0.1651], ["Si", 0.8333, 0.5, 0.1651], ["Si", 0.0, 0.8333, 0.1651], ["Si", 0.0, 0.3333, 0.1651], ["C", 1.0, 0.5, 0.1787], ["C", 0.1667, 0.8333, 0.1787], ["C", 0.0, 0.0, 0.1787], ["C", 0.1667, 0.3333, 0.1787], ["C", 0.3333, 0.6667, 0.1787], ["C", 0.3333, 0.1667, 0.1787], ["C", 0.5, 0.5, 0.1787], ["C", 0.6667, 0.8333, 0.1787], ["C", 0.5, 1.0, 0.1787], ["C", 0.6667, 0.3333, 0.1787], ["C", 0.8333, 0.6667, 0.1787], ["C", 0.8333, 0.1667, 0.1787], ["Si", 1.0, 0.5, 0.2201], ["Si", 0.1667, 0.8333, 0.2201], ["Si", 0.0, 0.0, 0.2201], ["Si", 0.1667, 0.3333, 0.2201], ["Si", 0.3333, 0.6667, 0.2201], ["Si", 0.3333, 0.1667, 0.2201], ["Si", 0.5, 0.5, 0.2201], ["Si", 0.6667, 0.8333, 0.2201], ["Si", 0.5, 1.0, 0.2201], ["Si", 0.6667, 0.3333, 0.2201], ["Si", 0.8333, 0.6667, 0.2201], ["Si", 0.8333, 0.1667, 0.2201], ["C", 0.1667, 0.6667, 0.2339], ["C", 0.3333, 0.0, 0.2339], ["C", 0.1667, 0.1667, 0.2339], ["C", 0.3333, 0.5, 0.2339], ["C", 0.5, 0.8333, 0.2339], ["C", 0.5, 0.3333, 0.2339], ["C", 0.6667, 0.6667, 0.2339], ["C", 0.8333, 0.0, 0.2339], ["C", 0.6667, 0.1667, 0.2339], ["C", 0.8333, 0.5, 0.2339], ["C", 0.0, 0.8333, 0.2339], ["C", 0.0, 0.3333, 0.2339], ["H", 0.1667, 0.6667, 0.2572], ["H", 0.3333, 0.0, 0.2572], ["H", 0.1667, 0.1667, 0.2572], ["H", 0.3333, 0.5, 0.2572], ["H", 0.5, 0.8333, 0.2572], ["H", 0.5, 0.3333, 0.2572], ["H", 0.6667, 0.6667, 0.2572], ["H", 0.8333, 0.0, 0.2572], ["H", 0.6667, 0.1667, 0.2572], ["H", 0.8333, 0.5, 0.2572], ["H", 0.0, 0.8333, 0.2572], ["H", 0.0, 0.3333, 0.2572], ["N", 0.2021, 0.4747, 0.7415], ["Ti", 0.1621, 0.2973, 0.8538], ["O", 0.1985, 0.032, 0.6851], ["O", 0.0052, 0.1149, 0.854], ["O", 0.4463, 0.8786, 0.8665], ["O", 0.3682, 0.4886, 0.7874], ["Ti", 0.0453, 0.5354, 0.8861], ["O", 0.6856, 0.1679, 0.8594], ["O", 0.6595, 0.3259, 0.6327], ["O", 0.0414, 0.4193, 0.7864], ["O", 0.9951, 0.9996, 0.9635], ["O", 0.8519, 0.1991, 0.9629], ["Ti", 0.4036, 0.2943, 0.8786], ["O", 0.0012, 0.4941, 0.6346], ["O", 0.8153, 0.6685, 0.6363], ["Sr", 0.471, 0.6426, 0.7373], ["Ti", 0.4868, 0.8342, 0.6622], ["O", 0.1469, 0.4753, 0.6815], ["Sr", 0.3328, 0.6613, 0.8345], ["Sr", 0.8593, 0.9696, 0.7354], ["O", 0.4964, 0.9957, 0.6337], ["O", 0.1154, 0.2033, 0.7456], ["O", 0.7594, 0.9152, 0.8911], ["Ti", 0.5029, 0.3474, 0.9473], ["O", 0.3861, 0.2331, 0.7775], ["Sr", 0.6234, 0.1138, 0.7205], ["O", 0.3436, 0.6647, 0.6353], ["Ti", 0.1157, 0.3325, 0.7152], ["Ti", 0.3248, 0.4941, 0.6629], ["N", 0.9945, 0.36, 0.9105], ["N", 0.9642, 0.5594, 0.7433], ["O", 0.1262, 0.6665, 0.916], ["N", 0.392, 0.1234, 0.8674], ["Ti", 0.555, 0.2265, 0.7833], ["O", 0.5011, 0.1453, 0.6798], ["Ti", 0.0612, 0.7643, 0.822], ["O", 0.0005, 0.5206, 0.9658], ["O", 0.4956, 0.04, 0.8074], ["Ti", 0.6954, 0.995, 0.7967], ["N", 0.8652, 0.9878, 0.7933], ["O", 0.9029, 0.2517, 0.733], ["N", 0.9962, 0.0191, 0.6366], ["Ti", 0.3311, 0.0159, 0.6614], ["O", 0.5846, 0.8285, 0.816], ["Sr", 0.3009, 0.9389, 0.9098], ["O", 0.9148, 0.614, 0.8058], ["Ti", 0.0188, 0.3692, 0.9484], ["O", 0.4363, 0.0521, 0.7545], ["Ti", 0.8358, 0.64, 0.7319], ["Ti", 0.6671, 0.1939, 0.6565], ["Sr", 0.7219, 0.6886, 0.8048], ["O", 0.9873, 0.1652, 0.6824], ["O", 0.6654, 0.3424, 0.9635], ["O", 0.493, 0.6899, 0.9075], ["Ti", 0.9676, 0.3326, 0.6592], ["O", 0.6501, 0.9877, 0.6788], ["O", 0.4958, 0.5138, 0.6374], ["Sr", 0.9927, 0.0722, 0.9152], ["O", 0.2796, 0.341, 0.6881], ["O", 0.1691, 0.8383, 0.9648], ["Ti", 0.8681, 0.3587, 0.7583], ["O", 0.1245, 0.9456, 0.801], ["O", 0.1122, 0.4398, 0.8556], ["O", 0.3387, 0.6722, 0.9653], ["N", 0.4973, 0.5116, 0.9631], ["O", 0.8649, 0.4993, 0.8819], ["Ti", 0.4052, 0.8856, 0.7712], ["Ti", 0.165, 0.1529, 0.6603], ["O", 0.0064, 0.8317, 0.9144], ["Ti", 0.6922, 0.6693, 0.6655], ["O", 0.6812, 0.3327, 0.7516], ["O", 0.8502, 0.666, 0.9641], ["O", 0.2297, 0.7453, 0.795], ["O", 0.165, 0.3426, 0.964], ["O", 0.7926, 0.8458, 0.6833], ["Sr", 0.0695, 0.6713, 0.677], ["O", 0.9752, 0.8194, 0.7271], ["Sr", 0.7181, 0.2579, 0.9105], ["O", 0.1828, 0.8466, 0.636], ["Sr", 0.8566, 0.3827, 0.8305], ["N", 0.3097, 0.1527, 0.6363], ["O", 0.6659, 0.8375, 0.6347], ["Ti", 0.5031, 0.0587, 0.8486], ["N", 0.3084, 0.7631, 0.7415], ["Ti", 0.1633, 0.3454, 0.7763], ["O", 0.3476, 0.8482, 0.6799], ["O", 0.9315, 0.8274, 0.8396], ["Sr", 0.7953, 0.7042, 0.8846], ["Ti", 0.016, 0.7187, 0.9414], ["O", 0.6463, 0.8222, 0.9643], ["O", 0.7109, 0.6733, 0.753], ["Ti", 0.8403, 0.0083, 0.6585], ["Ti", 0.1482, 0.6171, 0.76], ["O", 0.2234, 0.2497, 0.8908], ["O", 0.5492, 0.3743, 0.9079], ["N", 0.8199, 0.3161, 0.6802], ["N", 0.8249, 0.1651, 0.6352], ["Ti", 0.4895, 0.6684, 0.9466], ["O", 0.6037, 0.9208, 0.7599], ["N", 0.3907, 0.4111, 0.8485], ["O", 0.5556, 0.9948, 0.9202], ["N", 0.1756, 0.2411, 0.8111], ["Ti", 0.3894, 0.3514, 0.8091], ["Ti", 0.5816, 0.885, 0.8948], ["O", 0.7539, 0.2102, 0.7894], ["O", 0.7381, 0.5848, 0.6944], ["O", 0.1203, 0.6959, 0.8535], ["O", 0.1773, 0.338, 0.635], ["Ti", 0.0131, 0.0189, 0.8189], ["Sr", 0.2064, 0.0302, 0.7469], ["O", 0.592, 0.3642, 0.8119], ["O", 0.4842, 0.6613, 0.6816], ["N", 0.3547, 0.1774, 0.96]]}, "structure_after_r2scan": {"lattice_angstrom": [[9.228, 5.328, 0.0], [-9.228, 5.328, 0.0], [0.0, 0.0, 45.765]], "sites_fractional": [["Si", 0.9995, 0.497, 0.599], ["Si", 0.1688, 0.8335, 0.6], ["Si", 0.9993, 0.9991, 0.5987], ["Si", 0.1678, 0.331, 0.598], ["Si", 0.3325, 0.6632, 0.5991], ["Si", 0.3308, 0.1634, 0.5988], ["Si", 0.4997, 0.4994, 0.6005], ["Si", 0.6655, 0.831, 0.598], ["Si", 0.498, 0.9969, 0.5974], ["Si", 0.6646, 0.3303, 0.5981], ["Si", 0.8308, 0.665, 0.5997], ["Si", 0.8315, 0.1635, 0.598], ["C", 0.1664, 0.6652, 0.5859], ["C", 0.3328, 0.9985, 0.5847], ["C", 0.166, 0.1651, 0.5845], ["C", 0.3337, 0.4983, 0.5854], ["C", 0.4983, 0.8302, 0.585], ["C", 0.4983, 0.3329, 0.5859], ["C", 0.6651, 0.6642, 0.5854], ["C", 0.8318, 0.9971, 0.5845], ["C", 0.6651, 0.164, 0.5843], ["C", 0.833, 0.4991, 0.5858], ["C", 0.9998, 0.8311, 0.5863], ["C", 0.0003, 0.3312, 0.585], ["Si", 0.1666, 0.6665, 0.5443], ["Si", 0.333, 0.9998, 0.5437], ["Si", 0.1665, 0.1663, 0.5436], ["Si", 0.3336, 0.4997, 0.544], ["Si", 0.4995, 0.8326, 0.5437], ["Si", 0.4993, 0.3334, 0.5442], ["Si", 0.6662, 0.6658, 0.544], ["Si", 0.8331, 0.9994, 0.5436], ["Si", 0.6663, 0.166, 0.5435], ["Si", 0.8335, 0.5002, 0.5442], ["Si", 0.9999, 0.8327, 0.5444], ["Si", 0.0001, 0.3329, 0.5438], ["C", 0.1667, 0.5, 0.5302], ["C", 0.3333, 0.8333, 0.5302], ["C", 0.1667, 1.0, 0.5302], ["C", 0.3333, 0.3333, 0.5302], ["C", 0.5, 0.6667, 0.5302], ["C", 0.5, 0.1667, 0.5302], ["C", 0.6667, 0.5, 0.5302], ["C", 0.8333, 0.8333, 0.5302], ["C", 0.6667, 1.0, 0.5302], ["C", 0.8333, 0.3333, 0.5302], ["C", 0.0, 0.6667, 0.5302], ["C", 0.0, 0.1667, 0.5302], ["Si", 0.1667, 0.5, 0.4888], ["Si", 0.3333, 0.8333, 0.4888], ["Si", 0.1667, 1.0, 0.4888], ["Si", 0.3333, 0.3333, 0.4888], ["Si", 0.5, 0.6667, 0.4888], ["Si", 0.5, 0.1667, 0.4888], ["Si", 0.6667, 0.5, 0.4888], ["Si", 0.8333, 0.8333, 0.4888], ["Si", 0.6667, 1.0, 0.4888], ["Si", 0.8333, 0.3333, 0.4888], ["Si", 0.0, 0.6667, 0.4888], ["Si", 0.0, 0.1667, 0.4888], ["C", 0.1667, 0.6667, 0.475], ["C", 0.3333, 0.0, 0.475], ["C", 0.1667, 0.1667, 0.475], ["C", 0.3333, 0.5, 0.475], ["C", 0.5, 0.8333, 0.475], ["C", 0.5, 0.3333, 0.475], ["C", 0.6667, 0.6667, 0.475], ["C", 0.8333, 0.0, 0.475], ["C", 0.6667, 0.1667, 0.475], ["C", 0.8333, 0.5, 0.475], ["C", 0.0, 0.8333, 0.475], ["C", 0.0, 0.3333, 0.475], ["Si", 0.1667, 0.6667, 0.4337], ["Si", 0.3333, 0.0, 0.4337], ["Si", 0.1667, 0.1667, 0.4337], ["Si", 0.3333, 0.5, 0.4337], ["Si", 0.5, 0.8333, 0.4337], ["Si", 0.5, 0.3333, 0.4337], ["Si", 0.6667, 0.6667, 0.4337], ["Si", 0.8333, 0.0, 0.4337], ["Si", 0.6667, 0.1667, 0.4337], ["Si", 0.8333, 0.5, 0.4337], ["Si", 0.0, 0.8333, 0.4337], ["Si", 0.0, 0.3333, 0.4337], ["C", 1.0, 0.5, 0.4201], ["C", 0.1667, 0.8333, 0.4201], ["C", 0.0, 0.0, 0.4201], ["C", 0.1667, 0.3333, 0.4201], ["C", 0.3333, 0.6667, 0.4201], ["C", 0.3333, 0.1667, 0.4201], ["C", 0.5, 0.5, 0.4201], ["C", 0.6667, 0.8333, 0.4201], ["C", 0.5, 1.0, 0.4201], ["C", 0.6667, 0.3333, 0.4201], ["C", 0.8333, 0.6667, 0.4201], ["C", 0.8333, 0.1667, 0.4201], ["Si", 1.0, 0.5, 0.3787], ["Si", 0.1667, 0.8333, 0.3787], ["Si", 0.0, 0.0, 0.3787], ["Si", 0.1667, 0.3333, 0.3787], ["Si", 0.3333, 0.6667, 0.3787], ["Si", 0.3333, 0.1667, 0.3787], ["Si", 0.5, 0.5, 0.3787], ["Si", 0.6667, 0.8333, 0.3787], ["Si", 0.5, 1.0, 0.3787], ["Si", 0.6667, 0.3333, 0.3787], ["Si", 0.8333, 0.6667, 0.3787], ["Si", 0.8333, 0.1667, 0.3787], ["C", 0.1667, 0.6667, 0.365], ["C", 0.3333, 0.0, 0.365], ["C", 0.1667, 0.1667, 0.365], ["C", 0.3333, 0.5, 0.365], ["C", 0.5, 0.8333, 0.365], ["C", 0.5, 0.3333, 0.365], ["C", 0.6667, 0.6667, 0.365], ["C", 0.8333, 0.0, 0.365], ["C", 0.6667, 0.1667, 0.365], ["C", 0.8333, 0.5, 0.365], ["C", 0.0, 0.8333, 0.365], ["C", 0.0, 0.3333, 0.365], ["H", 0.1667, 0.6667, 0.3416], ["H", 0.3333, 0.0, 0.3416], ["H", 0.1667, 0.1667, 0.3416], ["H", 0.3333, 0.5, 0.3416], ["H", 0.5, 0.8333, 0.3416], ["H", 0.5, 0.3333, 0.3416], ["H", 0.6667, 0.6667, 0.3416], ["H", 0.8333, 0.0, 0.3416], ["H", 0.6667, 0.1667, 0.3416], ["H", 0.8333, 0.5, 0.3416], ["H", 0.0, 0.8333, 0.3416], ["H", 0.0, 0.3333, 0.3416], ["Si", 0.9985, 0.5025, 0.0019], ["Si", 0.1656, 0.8332, 0.0002], ["Si", 0.0014, 0.0013, 0.9978], ["Si", 0.1695, 0.3342, 0.9998], ["Si", 0.3315, 0.6667, 0.0003], ["Si", 0.3348, 0.1699, 0.9968], ["Si", 0.5007, 0.5055, 0.0004], ["Si", 0.6708, 0.8357, 0.9998], ["Si", 0.5003, 0.0006, 0.0069], ["Si", 0.6684, 0.3374, 0.9997], ["Si", 0.8357, 0.6676, 0.9998], ["Si", 0.8364, 0.1684, 0.9994], ["C", 0.1674, 0.6685, 0.0141], ["C", 0.3331, 0.0014, 0.0128], ["C", 0.169, 0.1676, 0.0128], ["C", 0.3334, 0.5022, 0.0142], ["C", 0.501, 0.8339, 0.0139], ["C", 0.5011, 0.336, 0.0132], ["C", 0.6699, 0.6698, 0.0137], ["C", 0.8343, 0.0023, 0.0131], ["C", 0.6681, 0.1687, 0.0129], ["C", 0.8323, 0.5003, 0.0146], ["C", 0.0013, 0.8347, 0.0137], ["C", 0.0013, 0.3351, 0.0139], ["Si", 0.1664, 0.6665, 0.0552], ["Si", 0.3323, 0.0004, 0.0553], ["Si", 0.1675, 0.167, 0.0541], ["Si", 0.3328, 0.4997, 0.055], ["Si", 0.5002, 0.8329, 0.0557], ["Si", 0.4997, 0.3342, 0.0545], ["Si", 0.668, 0.6673, 0.0548], ["Si", 0.8341, 0.0004, 0.0544], ["Si", 0.6675, 0.1674, 0.0555], ["Si", 0.8326, 0.5002, 0.0552], ["Si", 0.9998, 0.8334, 0.0546], ["Si", 0.0006, 0.3332, 0.0549], ["C", 0.1667, 0.5, 0.0687], ["C", 0.3333, 0.8333, 0.0687], ["C", 0.1667, 1.0, 0.0687], ["C", 0.3333, 0.3333, 0.0687], ["C", 0.5, 0.6667, 0.0687], ["C", 0.5, 0.1667, 0.0687], ["C", 0.6667, 0.5, 0.0687], ["C", 0.8333, 0.8333, 0.0687], ["C", 0.6667, 1.0, 0.0687], ["C", 0.8333, 0.3333, 0.0687], ["C", 0.0, 0.6667, 0.0687], ["C", 0.0, 0.1667, 0.0687], ["Si", 0.1667, 0.5, 0.11], ["Si", 0.3333, 0.8333, 0.11], ["Si", 0.1667, 1.0, 0.11], ["Si", 0.3333, 0.3333, 0.11], ["Si", 0.5, 0.6667, 0.11], ["Si", 0.5, 0.1667, 0.11], ["Si", 0.6667, 0.5, 0.11], ["Si", 0.8333, 0.8333, 0.11], ["Si", 0.6667, 1.0, 0.11], ["Si", 0.8333, 0.3333, 0.11], ["Si", 0.0, 0.6667, 0.11], ["Si", 0.0, 0.1667, 0.11], ["C", 0.1667, 0.6667, 0.1238], ["C", 0.3333, 0.0, 0.1238], ["C", 0.1667, 0.1667, 0.1238], ["C", 0.3333, 0.5, 0.1238], ["C", 0.5, 0.8333, 0.1238], ["C", 0.5, 0.3333, 0.1238], ["C", 0.6667, 0.6667, 0.1238], ["C", 0.8333, 0.0, 0.1238], ["C", 0.6667, 0.1667, 0.1238], ["C", 0.8333, 0.5, 0.1238], ["C", 0.0, 0.8333, 0.1238], ["C", 0.0, 0.3333, 0.1238], ["Si", 0.1667, 0.6667, 0.1651], ["Si", 0.3333, 0.0, 0.1651], ["Si", 0.1667, 0.1667, 0.1651], ["Si", 0.3333, 0.5, 0.1651], ["Si", 0.5, 0.8333, 0.1651], ["Si", 0.5, 0.3333, 0.1651], ["Si", 0.6667, 0.6667, 0.1651], ["Si", 0.8333, 0.0, 0.1651], ["Si", 0.6667, 0.1667, 0.1651], ["Si", 0.8333, 0.5, 0.1651], ["Si", 0.0, 0.8333, 0.1651], ["Si", 0.0, 0.3333, 0.1651], ["C", 1.0, 0.5, 0.1787], ["C", 0.1667, 0.8333, 0.1787], ["C", 0.0, 0.0, 0.1787], ["C", 0.1667, 0.3333, 0.1787], ["C", 0.3333, 0.6667, 0.1787], ["C", 0.3333, 0.1667, 0.1787], ["C", 0.5, 0.5, 0.1787], ["C", 0.6667, 0.8333, 0.1787], ["C", 0.5, 1.0, 0.1787], ["C", 0.6667, 0.3333, 0.1787], ["C", 0.8333, 0.6667, 0.1787], ["C", 0.8333, 0.1667, 0.1787], ["Si", 1.0, 0.5, 0.2201], ["Si", 0.1667, 0.8333, 0.2201], ["Si", 0.0, 0.0, 0.2201], ["Si", 0.1667, 0.3333, 0.2201], ["Si", 0.3333, 0.6667, 0.2201], ["Si", 0.3333, 0.1667, 0.2201], ["Si", 0.5, 0.5, 0.2201], ["Si", 0.6667, 0.8333, 0.2201], ["Si", 0.5, 1.0, 0.2201], ["Si", 0.6667, 0.3333, 0.2201], ["Si", 0.8333, 0.6667, 0.2201], ["Si", 0.8333, 0.1667, 0.2201], ["C", 0.1667, 0.6667, 0.2339], ["C", 0.3333, 0.0, 0.2339], ["C", 0.1667, 0.1667, 0.2339], ["C", 0.3333, 0.5, 0.2339], ["C", 0.5, 0.8333, 0.2339], ["C", 0.5, 0.3333, 0.2339], ["C", 0.6667, 0.6667, 0.2339], ["C", 0.8333, 0.0, 0.2339], ["C", 0.6667, 0.1667, 0.2339], ["C", 0.8333, 0.5, 0.2339], ["C", 0.0, 0.8333, 0.2339], ["C", 0.0, 0.3333, 0.2339], ["H", 0.1667, 0.6667, 0.2572], ["H", 0.3333, 0.0, 0.2572], ["H", 0.1667, 0.1667, 0.2572], ["H", 0.3333, 0.5, 0.2572], ["H", 0.5, 0.8333, 0.2572], ["H", 0.5, 0.3333, 0.2572], ["H", 0.6667, 0.6667, 0.2572], ["H", 0.8333, 0.0, 0.2572], ["H", 0.6667, 0.1667, 0.2572], ["H", 0.8333, 0.5, 0.2572], ["H", 0.0, 0.8333, 0.2572], ["H", 0.0, 0.3333, 0.2572], ["N", 0.2096, 0.4438, 0.7418], ["Ti", 0.1589, 0.2524, 0.8534], ["O", 0.1967, 0.0213, 0.6846], ["O", 0.0035, 0.0673, 0.8534], ["O", 0.4326, 0.8418, 0.8667], ["O", 0.3686, 0.4514, 0.7878], ["Ti", 0.035, 0.4958, 0.8868], ["O", 0.6818, 0.0916, 0.8649], ["O", 0.6585, 0.3178, 0.6333], ["O", 0.0436, 0.3802, 0.7864], ["O", 0.9961, 0.9971, 0.9637], ["O", 0.8426, 0.1895, 0.9638], ["Ti", 0.4061, 0.2738, 0.8814], ["O", 0.0022, 0.4874, 0.6347], ["O", 0.8167, 0.6628, 0.6358], ["Sr", 0.4861, 0.6192, 0.7377], ["Ti", 0.4863, 0.8239, 0.6623], ["O", 0.1506, 0.4655, 0.6819], ["Sr", 0.3309, 0.6169, 0.8378], ["Sr", 0.8777, 0.939, 0.7318], ["O", 0.4943, 0.9905, 0.6338], ["O", 0.1223, 0.1711, 0.7438], ["O", 0.763, 0.8775, 0.8906], ["Ti", 0.5067, 0.3495, 0.9482], ["O", 0.3893, 0.2053, 0.7747], ["Sr", 0.619, 0.0801, 0.7215], ["O", 0.343, 0.6593, 0.6353], ["Ti", 0.1202, 0.3045, 0.7153], ["Ti", 0.3202, 0.4849, 0.6631], ["N", 0.9802, 0.3222, 0.9107], ["N", 0.9711, 0.5274, 0.7442], ["O", 0.1095, 0.6263, 0.9168], ["N", 0.4208, 0.1101, 0.8753], ["Ti", 0.5459, 0.1897, 0.7839], ["O", 0.5011, 0.1341, 0.6813], ["Ti", 0.0583, 0.7121, 0.8236], ["O", 0.9945, 0.5077, 0.9659], ["O", 0.4747, 0.0283, 0.812], ["Ti", 0.7073, 0.9593, 0.7891], ["N", 0.8618, 0.9298, 0.7932], ["O", 0.9076, 0.2239, 0.733], ["N", 0.9957, 0.0128, 0.636], ["Ti", 0.3352, 0.0103, 0.6615], ["O", 0.5337, 0.8029, 0.8042], ["Sr", 0.3015, 0.8936, 0.9116], ["O", 0.9167, 0.5523, 0.8083], ["Ti", 0.0103, 0.3516, 0.9484], ["O", 0.4433, 0.0084, 0.7588], ["Ti", 0.8405, 0.6022, 0.7291], ["Ti", 0.669, 0.1887, 0.6578], ["Sr", 0.7287, 0.6147, 0.803], ["O", 0.9879, 0.1521, 0.6819], ["O", 0.6674, 0.3397, 0.9638], ["O", 0.4948, 0.6806, 0.9062], ["Ti", 0.9688, 0.3265, 0.6596], ["O", 0.6506, 0.9808, 0.6773], ["O", 0.4995, 0.5103, 0.637], ["Sr", 0.9903, 0.0416, 0.9145], ["O", 0.2805, 0.3267, 0.6871], ["O", 0.1672, 0.8272, 0.9642], ["Ti", 0.8702, 0.3265, 0.7587], ["O", 0.1219, 0.8959, 0.8017], ["O", 0.1053, 0.3912, 0.8562], ["O", 0.3441, 0.6756, 0.9646], ["N", 0.4993, 0.5141, 0.9628], ["O", 0.8537, 0.454, 0.88], ["Ti", 0.4021, 0.8408, 0.7797], ["Ti", 0.1663, 0.1432, 0.6599], ["O", 0.0028, 0.8012, 0.9138], ["Ti", 0.6878, 0.6536, 0.6643], ["O", 0.6846, 0.2975, 0.7532], ["O", 0.8477, 0.6591, 0.9643], ["O", 0.2208, 0.7016, 0.7983], ["O", 0.1645, 0.3405, 0.9641], ["O", 0.792, 0.8329, 0.6821], ["Sr", 0.0718, 0.6687, 0.6749], ["O", 0.9846, 0.7785, 0.7224], ["Sr", 0.7, 0.2296, 0.9118], ["O", 0.1846, 0.8417, 0.6355], ["Sr", 0.8586, 0.316, 0.8323], ["N", 0.3122, 0.1469, 0.6363], ["O", 0.6649, 0.832, 0.6342], ["Ti", 0.4986, 0.0258, 0.8516], ["N", 0.3258, 0.7282, 0.7475], ["Ti", 0.1668, 0.3074, 0.7759], ["O", 0.3477, 0.8394, 0.6806], ["O", 0.9241, 0.7732, 0.8394], ["Sr", 0.7834, 0.6614, 0.8857], ["Ti", 0.0105, 0.6953, 0.9425], ["O", 0.6519, 0.8223, 0.9644], ["O", 0.7253, 0.6359, 0.7521], ["Ti", 0.84, 0.9989, 0.6581], ["Ti", 0.1528, 0.5775, 0.7618], ["O", 0.2193, 0.2149, 0.8907], ["O", 0.5552, 0.3824, 0.9088], ["N", 0.8231, 0.3101, 0.6812], ["N", 0.8253, 0.1611, 0.6356], ["Ti", 0.4966, 0.6744, 0.9453], ["O", 0.6499, 0.904, 0.7518], ["N", 0.3892, 0.3747, 0.8486], ["O", 0.5625, 0.9654, 0.9212], ["N", 0.1749, 0.1989, 0.8102], ["Ti", 0.3859, 0.3139, 0.8093], ["Ti", 0.5999, 0.8835, 0.8916], ["O", 0.7531, 0.1585, 0.7895], ["O", 0.7302, 0.5637, 0.6927], ["O", 0.122, 0.6537, 0.8555], ["O", 0.1777, 0.3323, 0.6347], ["Ti", 0.0071, 0.9643, 0.8195], ["Sr", 0.2135, 0.9891, 0.7486], ["O", 0.5884, 0.3353, 0.8117], ["O", 0.4825, 0.651, 0.6815], ["N", 0.3574, 0.1783, 0.9599]]}, "definitions": "The barrier for holes is the channel's valence edge less the insulator's, and that for electrons is the insulator's conduction edge less the channel's. By our own rule, the glass's valence edge passes over one filled level for every 20 anions, which in oxides usually puts it 0.2 to 0.7 eV under the highest, and with nitrogen can put it further. Its conduction edge passes over up to as many empty levels that are spread over fewer than ten atoms.", "run_times": ["r²SCAN and HSE06 on the channel's crystal (8 atoms): 8 s on 16 vCPUs (Intel Xeon).", "melt, quench and vibrations of the glass with PET-MAD, 6 runs (102 atoms): 1,636 to 1,842 s each on 4 vCPUs (AMD EPYC).", "r²SCAN relaxation of the glass in the DFT code, 6 runs (102 atoms): 152 to 692 s each on 16 vCPUs (AMD EPYC, Intel Xeon).", "levels of the glass in the DFT code, once with HSE06 and twice with dielectric-dependent PBE0, 6 runs (102 atoms): 375 to 669 s each on 16 vCPUs (Intel Xeon).", "melt and quench of the insulator on the channel with PET-MAD, 10 runs (281 atoms): 1,233 to 2,043 s each on 16 vCPUs (AMD EPYC).", "r²SCAN relaxation of the stack in the DFT code, 10 runs (377 atoms): 285 to 644 s each on 16 vCPUs (AMD EPYC, Intel Xeon)."]}